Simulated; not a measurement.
{"formula": "RbKGeSe2S", "space_group": "C2/m", "property": "Bader charges", "method": {"name": "r²SCAN+rVV10, with Bader's analysis of the density", "program": "our DFT code", "known_error": "In our tests on over 100 crystals, our DFT code's and VASP's mean charges of an element differed by 0.01 e in the median, and by about 0.3 e at most, in perchlorates, where our DFT code's match a calculation with all the electrons."}, "notes": ["Sites are numbered by element in the order of the structure's list, and are given only where an element's atoms differ by 0.05 e or more.", "A Bader charge is not an oxidation state: in a salt it's usually smaller, and in an alloy it also counts how the atoms share the space.", "Our own script averages the atoms' charges, and gives any maximum of the density on a bond between two like atoms of a non-metal or metalloid to those atoms.", "The remaining notes are on the crystal's structure and ground state.", "The gap in r²SCAN+rVV10 is typically 20 to 30% too narrow, by our tests."], "values": {"mean_charges_e": {"Rb": 0.83, "K": 0.82, "Ge": 1.15, "Se": -0.87, "S": -1.07}, "charges_of_unlike_sites_e": {"Se1": -0.8, "Se2": -0.93}, "mean_basin_volumes_Å3": {"Rb": 29.3, "K": 22.1, "Ge": 15.1, "Se": 40.0, "S": 38.1}}, "structure": {"cell": {"a": 13.356, "b": 6.96, "c": 9.724, "beta": 125.2}, "sites": [["Rb", "4i", 0.1971, 0, 0.8295], ["K", "4i", 0.4186, 0, 0.6267], ["Ge", "4i", 0.1274, 0, 0.1939], ["Se", "4g", 0, 0.2562, 0], ["Se", "4i", 0.118, 0, 0.4222], ["S", "4i", 0.3048, 0, 0.2357]], "relaxed_in": "r²SCAN+rVV10", "starting_structure": "a calculated one from the Open Quantum Materials Database"}, "ground_state": {"method": "r²SCAN+rVV10", "program": "our DFT code", "energy_above_hull_meV_per_atom": 2, "magnetic_order": "none"}, "run_times": {"this_property": ["Our DFT code, r²SCAN+rVV10 single point with Bader charges (12 atoms, 108 k-points): 7 s on 16 vCPUs (AMD EPYC)."]}}